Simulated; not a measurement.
{"formula": "Ag12ZnAl6", "space_group": "R-3", "property": "optical response and colour of a metal", "method": {"name": "r²SCAN", "program": "dft", "known_error": "In our tests on 21 metals, its reflectance near 633 nm missed the measured one by 4 percentage points in the median, but by 19 to 28 in copper, TiN and AuAl₂, and in an earlier test by 38 in VN."}, "notes": ["The spectrum is that of independent particles, without local fields or spin–orbit coupling. The free electrons' damping isn't calculated, but taken as 0.1 eV. The transitions between bands are smeared by 0.1 eV, and their lifetimes, which would smooth peaks and dips, are left out.", "A reflectance is a flat surface's at normal incidence, and the colour is that of its mirror reflection in daylight. They and ε are means over polarisations. The film is free-standing and has that mean ε, and the sunlight is AM1.5G. The sphere is far smaller than the wavelength, and a value for a range is a mean over photon energy.", "r²SCAN puts the filled d bands of Ag too high, so any transitions from them begin too low, in a true metal by some tenths of an eV.", "The lowest plasmon is taken as the first energy at which ε₁ rises through zero with an ε₂ under 2, or under 5 if that zero is sharp. The strongest peak of energy loss can lie far higher. Over 8 eV ε₁ often grazes zero, so the plasmon can be many eV wide, and another zero could have counted. Its energy hasn't been tested against measurement."], "values": {"unscreened_plasma_energy_of_free_electrons_eV": 5.73, "least_unscreened_plasma_energy_over_polarisations_eV": 5.45, "polarisation_of_plasmon_and_onset": "along c", "lowest_plasmon_eV": 9.3, "interband_onset_eV": null, "reflectance_percent": {"450 nm": 69, "550 nm": 72, "633 nm": 74, "650 nm": 74}, "permittivity_at_633_nm": {"ε1": -18, "ε2": 18}, "interband_ε2": {"0.5 eV": 163, "0.75 eV": 71, "1 eV": 39, "1.25 eV": 30, "1.5 eV": 24, "2 eV": 17, "3 eV": 8.8, "5 eV": 4.0}, "plasmonic_quality_−ε1/ε2_at_633_nm": 0.97, "colour_CIELAB": {"L*": 88, "a*": 1, "b*": 3, "C*": 3}, "sunlight_absorbed_by_an_opaque_piece_percent": 23, "daylight_through_a_10_nm_film_percent": 23, "width_of_hyperbolic_range_eV": 0.0, "absorption_of_a_small_sphere_in_water_um2_per_um3": {"400 to 700 nm": 15, "700 to 1350 nm": 2.9}, "mean_interband_ε2_from_800_to_2500_nm": 55}, "structure": {"cell": {"a": 12.422, "c": 6.995}, "sites": [["Ag", "18f", 0.0114, 0.1387, 0.6668], ["Ag", "18f", 0.0667, 0.5646, 0.6703], ["Zn", "3a", 0, 0, 0], ["Al", "18f", 0.0326, 0.2775, 0.329]], "relaxed_in": "r²SCAN", "starting_structure": "a calculated one from the Alexandria database"}, "ground_state": {"method": "r²SCAN", "program": "dft", "energy_above_hull_meV_per_atom": 32, "magnetic_order": "none"}, "notes_on_the_results": {"notes": ["The free electrons' plasma energy is 5.73 eV (5.5 across c and 6.2 along c). The plasmon is given for light polarised along c, where the crystal conducts best. With the transitions between bands, the lowest plasmon lies at 9.30 eV, where that polarisation's ε₁ rises through zero and ε₂, with the free electrons' part, is 2.0.", "For light polarised along c, the ε₂ of the transitions between bands is already over 1 at 0.3 eV, the lowest energy that is looked at, so no onset is given. A clear window, in which it stays under 1 just above the plasmon, is looked for only where the plasmon lies under 5 eV.", "At 633 nm, depending on the polarisation, it reflects 73% across c and 77% along c, a contrast of 5 points by the unrounded values.", "The absorption of a small sphere of it in water has no strong, clear peak between 0.5 and 5 eV, but rises to 129 μm² per μm³ by 5 eV. The sphere's plasmon needs ε₁ near −3.5 and a small ε₂."]}, "run_times": {"this_property": ["r²SCAN single point with independent-particle optics (19 atoms, 224 k-points, 225 bands, k·p interpolation between the k-points): 51 s on 16 vCPUs (AMD EPYC)."]}}